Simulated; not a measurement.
{"formula": "TiV3O8", "space_group": "Cc", "property": "magnetic ground state among collinear orders", "method": {"name": "r²SCAN+U (U = 1.4 eV on Ti and 1 eV on V)", "program": "dft", "known_error": "On oxides and halides with a U in our tests, it told rightly whether a magnet has a net moment or is an antiferromagnet in 158 of 184, missed measured ordered moments by 0.3 μB on average, and gave an order to 10 of 11 that really have none. Its competing phases and elements may have used one too. Put on one zero, their energies agreed within 0.13 meV per atom in nine of ten, but about one magnetic run in fifty ended in another state."}, "notes": ["The moments are spins alone, and a site's is that within a sphere whose radius is about 0.4 of its atom's shortest bond.", "A label such as V1 counts that element's sites, in the structure's order.", "A U can give moments to a compound with one d electron that really has none, as it does the metal SrVO₃, and VO₂, whose ions really pair."], "caution": "Some of these results are doubtful; see the notes after them.", "structure": {"cell": {"a": 12.207, "b": 3.712, "c": 12.876, "beta": 107.42}, "sites": [["Ti", "4a", 0, 0.005, 0], ["V", "4a", 0.0869, 0.0465, 0.2916], ["V", "4a", 0.2915, 0.0505, 0.9815], ["V", "4a", 0.3818, 0.0007, 0.2733], ["O", "4a", 0.0519, 0.4941, 0.7898], ["O", "4a", 0.0569, 0.0002, 0.14], ["O", "4a", 0.1335, 0.0014, 0.4539], ["O", "4a", 0.2467, -0.0047, 0.8243], ["O", "4a", 0.3221, 0.497, 0.4901], ["O", "4a", 0.3248, -0.0005, 0.1399], ["O", "4a", 0.4246, 0.4984, 0.8105], ["O", "4a", 0.4531, 0.0036, 0.9672]], "relaxed_in": "r²SCAN+U (U = 1.4 eV on Ti and 1 eV on V)", "starting_structure": "a calculated one from the Alexandria database"}, "values": {"magnetic_order": "ferromagnetic", "kind_of_order_is_decided_in_this_method": true, "net_moment_μB_per_formula_unit": 3.0, "magnetisation_T": 0.25, "site_moments_μB": {"Ti": 0.05, "V1": 0.8, "V2": 0.74, "V3": 0.75, "O1": -0.07, "O4": -0.04, "O5": -0.08, "O6": -0.11}, "list_of_orders": [{"order": "parallel spins", "energy_meV_per_magnetic_atom": 0}, {"order": "spins opposed in none of the V1–V2 pairs at 2.95 Å, all of the V1–V3 pairs at 2.97 Å, all at 3.17 Å, none of the V2–V3 pairs at 3.59 Å, none of the V1–V3 pairs at 3.68 Å and none of the V1–V1 pairs at 3.71 Å", "energy_meV_per_magnetic_atom": 1.5}, {"order": "spins opposed in all of the V1–V2 pairs at 2.95 Å, none of the V1–V3 pairs at 2.97 Å, none at 3.17 Å, none of the V2–V3 pairs at 3.59 Å, none of the V1–V3 pairs at 3.68 Å and none of the V1–V1 pairs at 3.71 Å", "energy_meV_per_magnetic_atom": 7.3}, {"order": "spins opposed in half of the V1–V2 pairs at 2.95 Å, half of the V1–V3 pairs at 2.97 Å, half at 3.17 Å, all of the V2–V3 pairs at 3.59 Å, all of the V1–V3 pairs at 3.68 Å and all of the V1–V1 pairs at 3.71 Å", "energy_meV_per_magnetic_atom": 28}]}, "ground_state": {"method": "r²SCAN+U", "program": "dft", "energy_above_hull_meV_per_atom": 18}, "notes_on_the_results": {"notes": ["By their coarse meshes of k-points, the list's energies can be several meV off.", "The pairs that O bridges at over 140° are V–O–V at 3.59 to 3.71 Å (145 to 166°).", "This is the lowest state found from 20 collinear starts. The list's distances and energies, per V, are from rougher runs with fewer k-points, on the structure relaxed from parallel spins. With the two compared states relaxed and with the full k-points, the best other state lies 1.1 meV per V higher. The list leaves out further states, from +8.1 up.", "The electrons with a U may settle in several states, and this is the lowest that a search found in this cell."]}}